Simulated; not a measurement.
{"material": "IrSi on 4H-SiC(000-1)", "family": "contacts to silicon carbide", "design": {"semiconductor": "4H-SiC", "face": "(000-1)", "contact": "IrSi"}, "name": "IrSi on 4H-SiC(000-1)", "semiconductor": "4H-SiC", "semiconductor_face": "(000-1)", "contact": "IrSi", "contact_structure": "MnP type", "contact_space_group": "Pnma", "spin": "none, so any magnetic order is left out", "terminating_element": null, "segregated_element": null, "method": "Periodic cells of alternating semiconductor and contact, each with two interfaces and its own orientation of the contact, which takes the strain. The learned potential PET-MAD chose each cell's endings and arrangement. Our DFT code then relaxed all but the semiconductor's middle in r²SCAN (PAW, 480 eV). A barrier joins r²SCAN's Fermi level to the bulk's HSE06 band edges through the electrostatic potential in that middle, with spin–orbit coupling in the valence edge. It is the named face's, and the interface energy is the mean of that face's and the opposite one's. The interface energy is against the bulk semiconductor and the strained contact, whose strain energy is the learned potential's, at the chemical potentials given, which are in the middle of any range that is left free, and against the pure element for any added atoms. That with no reservoir has each cell at the potentials that favour it least, of those that the two crystals allow. A relaxation has settled once its forces are under 0.12 eV/Å and the next step promises under 0.03 eV, or once they are under 0.35 eV/Å and two steps have gained under 0.03 eV.", "check_against_measurements": {"summary": "This method failed its comparison with measurements on such contacts. Against 8 published barriers of cleanly laid or reacted contacts on bare 6H-SiC, it was 0.39 eV off (root mean square), and 0.18 eV too high on average. Seven more, on oxygen-covered 3C-SiC, were 0.71 eV too low. Over all 15, the difference between two contacts was 0.51 eV off, which is worse than the 0.41 eV of predicting none, and had the right sign in only 12 of 23 pairs that differ by 0.2 eV or more. Most compounds, and interface energies, are unchecked. The calculated gaps are 0.11 to 0.14 eV under the measured ones in Hara's thesis (Kyoto University). So these values are this method's, and aren't known to be a real contact's.", "properties": {}}, "notes": ["with one cell, the barrier is that of the arrangement found, and another search could give a different one", "on this polar face the barrier is rough, as the potential's slope in the semiconductor's middle is followed in a straight line to the face", "every interface is clean and at 0 K; the search lets the outer 3 to 4 Å of each crystal mix, which for a reactive metal can take up most or all of the contact, as that may be only 11 Å thick", "the search is short and can miss the lowest arrangement, and the barriers have no image lowering or band bending", "the k-mesh is shifted to leave out the zone's centre, so states at a band's very edge aren't sampled; a negative barrier means that the Fermi level lies in the band, and its size is rough", "VASP supplied the band edges' small steps from the k-mesh to the true extrema, and the spin–orbit shift", "the search could add or remove outer atoms, so the element that meets the contact needn't be the one that usually ends this face"], "caution": "Some of these results are doubtful; see the notes after them.", "electron_barrier_eV": 2.12, "hole_barrier_eV": 1.02, "hse06_band_gap_eV": 3.14, "interface_energy_J_per_m2": 1.56, "interface_energy_with_no_reservoir_J_per_m2": 1.56, "values_are": "means over the cells", "cells_without_a_result": 0, "barrier_standard_error_eV": 0.27, "barrier_standard_error_is": "from the 0.27 eV by which such a contact's cells usually scatter", "chemical_potentials_against_the_elements_eV": {"Si": -0.36, "C": -0.36, "Ir": -1.11}, "cells": [{"contact_face": "(010)", "contact_strains_percent": [-1.8, -3.9], "area_angstrom2": 32.8, "formula": "C36Ir16Si52", "electron_barrier_eV": 2.12, "hole_barrier_eV": 1.02, "interface_energy_J_per_m2": 1.56, "rough_electron_barrier_at_the_opposite_face_eV": 2.04, "k_mesh": [6, 4, 1], "largest_force_eV_per_angstrom": 0.058, "relaxation_settled": true, "thickest_mixed_layer_angstrom": 0.0, "contact_atoms": 32, "contact_atoms_over_3.6_angstrom_from_the_semiconductors": 24, "structure_from_the_learned_potential": {"lattice_angstrom": [[4.614, 2.664, 0.0], [-3.076, 5.327, 0.0], [1.437, -0.968, 36.795]], "species": ["Si", "Si", "Ir", "Ir", "Ir", "Ir", "Si", "Si", "Si", "Si", "Si", "Si", "C", "C", "C", "C", "Si", "Si", "Si", "Si", "C", "C", "C", "C", "Si", "Si", "Si", "Si", "C", "C", "C", "C", "Si", "Si", "Si", "Si", "C", "C", "C", "C", "Si", "Si", "Si", "Si", "C", "C", "C", "C", "Si", "Si", "Si", "Si", "C", "C", "C", "C", "Si", "Si", "Si", "Si", "C", "C", "C", "C", "Si", "Si", "Si", "Si", "C", "C", "C", "C", "Si", "Si", "Si", "Si", "C", "C", "C", "C", "Si", "Si", "Ir", "Ir", "Ir", "Ir", "Si", "Si", "Si", "Ir", "Si", "Ir", "Ir", "Si", "Si", "Ir", "Si", "Ir", "Si", "Ir", "Ir", "Si", "Si", "Ir"], "cartesian_positions_angstrom": [[-1.241, 5.049, -14.361], [2.21, 4.399, -14.363], [-0.041, 1.131, -14.318], [2.492, 2.071, -14.317], [0.522, 5.186, -12.824], [-1.406, 3.191, -12.824], [0.977, 2.817, -12.633], [1.386, 7.439, -12.631], [0.062, 5.294, -10.454], [-1.54, 2.738, -10.453], [1.518, 2.655, -10.372], [1.519, 7.983, -10.37], [3.061, 3.588, -9.804], [-1.514, 6.188, -9.803], [1.538, 6.223, -9.719], [0.004, 3.552, -9.72], [3.07, 3.567, -7.894], [-1.53, 6.207, -7.894], [1.539, 6.217, -7.861], [-0.0, 3.557, -7.861], [3.069, 1.786, -7.261], [0.003, 1.771, -7.259], [1.541, 4.443, -7.236], [-1.536, 4.444, -7.237], [-0.003, 7.109, -5.362], [0.002, 1.774, -5.361], [1.54, 4.441, -5.351], [-1.538, 4.444, -5.351], [1.535, 6.219, -4.72], [1.539, 0.891, -4.718], [3.078, 3.553, -4.718], [0.0, 3.551, -4.72], [1.538, 6.215, -2.832], [1.538, 0.888, -2.832], [3.076, 3.552, -2.832], [0.0, 3.552, -2.832], [3.076, 5.327, -2.209], [0.0, 5.327, -2.209], [0.0, 0.0, -2.209], [1.538, 2.664, -2.209], [3.076, 5.327, -0.315], [0.0, 5.327, -0.315], [0.0, 0.0, -0.315], [1.538, 2.664, -0.315], [1.538, 6.215, 0.315], [1.538, 0.888, 0.315], [3.076, 3.552, 0.315], [0.0, 3.552, 0.315], [1.538, 6.215, 2.203], [1.538, 0.888, 2.203], [3.076, 3.552, 2.203], [0.0, 3.552, 2.203], [0.0, 7.103, 2.826], [0.0, 1.776, 2.826], [1.538, 4.44, 2.826], [-1.538, 4.44, 2.826], [0.001, 7.105, 4.725], [-0.002, 1.775, 4.725], [1.536, 4.437, 4.725], [-1.536, 4.439, 4.725], [1.541, 6.213, 5.347], [1.538, 0.89, 5.347], [3.071, 3.554, 5.359], [-0.0, 3.546, 5.359], [1.54, 6.211, 7.241], [1.538, 0.889, 7.241], [3.069, 3.554, 7.261], [0.0, 3.541, 7.262], [-0.001, 5.322, 7.834], [-0.002, -0.002, 7.834], [1.541, 2.657, 7.899], [-1.541, 2.666, 7.899], [-0.006, 5.335, 9.725], [-3.068, 5.313, 9.725], [1.552, 2.639, 9.832], [-1.549, 2.682, 9.834], [-1.548, 6.168, 10.367], [1.494, 6.224, 10.369], [3.105, 3.558, 10.397], [0.025, 3.568, 10.397], [3.602, 3.373, 12.2], [0.114, 4.09, 12.2], [-1.687, 5.706, 12.459], [1.028, 6.334, 12.461], [0.01, 2.42, 13.875], [2.107, 4.117, 13.882], [-1.83, 3.828, 13.953], [2.402, 1.816, 13.957], [3.634, 3.497, 15.623], [0.892, 6.358, 15.565], [0.237, 4.049, 15.626], [-1.73, 5.57, 15.563], [0.075, 2.397, 17.34], [2.408, 1.762, 17.298], [-1.872, 3.854, 17.297], [2.124, 4.177, 17.342], [3.626, 3.486, 19.058], [0.84, 6.384, 18.995], [0.229, 4.042, 19.06], [-1.73, 5.506, 19.0], [0.078, 2.353, 20.792], [2.409, 1.736, 20.734], [-1.895, 3.861, 20.735], [2.091, 4.196, 20.796]]}, "structure_relaxed_in_r2scan": {"lattice_angstrom": [[4.614, 2.664, 0.0], [-3.076, 5.327, 0.0], [1.452, -0.947, 36.72]], "species": ["Si", "Si", "Ir", "Ir", "Ir", "Ir", "Si", "Si", "Si", "Si", "Si", "Si", "C", "C", "C", "C", "Si", "Si", "Si", "Si", "C", "C", "C", "C", "Si", "Si", "Si", "Si", "C", "C", "C", "C", "Si", "Si", "Si", "Si", "C", "C", "C", "C", "Si", "Si", "Si", "Si", "C", "C", "C", "C", "Si", "Si", "Si", "Si", "C", "C", "C", "C", "Si", "Si", "Si", "Si", "C", "C", "C", "C", "Si", "Si", "Si", "Si", "C", "C", "C", "C", "Si", "Si", "Si", "Si", "C", "C", "C", "C", "Si", "Si", "Ir", "Ir", "Ir", "Ir", "Si", "Si", "Si", "Ir", "Si", "Ir", "Ir", "Si", "Si", "Ir", "Si", "Ir", "Si", "Ir", "Ir", "Si", "Si", "Ir"], "cartesian_positions_angstrom": [[-1.274, 5.025, -14.378], [2.175, 4.379, -14.379], [-0.058, 1.161, -14.318], [2.513, 2.037, -14.318], [0.484, 5.195, -12.825], [-1.412, 3.152, -12.825], [0.981, 2.815, -12.64], [1.388, 7.436, -12.64], [0.067, 5.287, -10.437], [-1.541, 2.744, -10.437], [1.517, 2.656, -10.371], [1.519, 7.979, -10.371], [3.063, 3.592, -9.819], [-1.51, 6.186, -9.819], [1.537, 6.223, -9.715], [0.005, 3.55, -9.715], [3.07, 3.569, -7.895], [-1.527, 6.203, -7.895], [1.538, 6.216, -7.855], [-0.0, 3.553, -7.855], [3.069, 1.786, -7.262], [0.004, 1.766, -7.261], [1.538, 4.441, -7.236], [-1.537, 4.441, -7.236], [-0.005, 7.108, -5.36], [0.001, 1.77, -5.359], [1.54, 4.439, -5.349], [-1.538, 4.442, -5.348], [1.534, 6.218, -4.722], [1.539, 0.89, -4.719], [3.078, 3.552, -4.719], [0.0, 3.549, -4.722], [1.538, 6.215, -2.832], [1.538, 0.888, -2.832], [3.076, 3.552, -2.832], [0.0, 3.552, -2.832], [3.076, 5.327, -2.209], [0.0, 5.327, -2.209], [0.0, 0.0, -2.209], [1.538, 2.664, -2.209], [3.076, 5.327, -0.315], [0.0, 5.327, -0.315], [0.0, 0.0, -0.315], [1.538, 2.664, -0.315], [1.538, 6.215, 0.315], [1.538, 0.888, 0.315], [3.076, 3.552, 0.315], [0.0, 3.552, 0.315], [1.538, 6.215, 2.203], [1.538, 0.888, 2.203], [3.076, 3.552, 2.203], [0.0, 3.552, 2.203], [0.0, 7.103, 2.826], [0.0, 1.776, 2.826], [1.538, 4.44, 2.826], [-1.538, 4.44, 2.826], [0.004, 7.107, 4.724], [0.001, 1.776, 4.723], [1.539, 4.438, 4.723], [-1.532, 4.439, 4.724], [1.546, 6.215, 5.348], [1.543, 0.893, 5.348], [3.074, 3.557, 5.361], [0.005, 3.546, 5.361], [1.548, 6.217, 7.235], [1.546, 0.893, 7.235], [3.076, 3.56, 7.257], [0.009, 3.545, 7.257], [0.01, 5.325, 7.833], [0.005, 0.006, 7.833], [1.551, 2.66, 7.903], [-1.533, 2.674, 7.903], [0.013, 5.338, 9.714], [-3.058, 5.328, 9.714], [1.565, 2.646, 9.83], [-1.536, 2.692, 9.83], [-1.529, 6.164, 10.358], [1.501, 6.244, 10.358], [3.118, 3.568, 10.408], [0.038, 3.576, 10.408], [3.566, 3.394, 12.216], [0.114, 4.048, 12.217], [-1.684, 5.714, 12.441], [1.036, 6.333, 12.441], [-0.012, 2.353, 13.886], [2.036, 4.132, 13.887], [-1.841, 3.819, 13.98], [2.392, 1.815, 13.981], [3.621, 3.469, 15.636], [0.876, 6.356, 15.557], [0.206, 4.056, 15.637], [-1.742, 5.563, 15.557], [0.08, 2.374, 17.298], [2.412, 1.763, 17.299], [-1.875, 3.862, 17.299], [2.101, 4.2, 17.298], [3.611, 3.47, 19.005], [0.854, 6.364, 19.006], [0.203, 4.046, 19.005], [-1.745, 5.539, 19.007], [0.076, 2.35, 20.725], [2.398, 1.773, 20.672], [-1.873, 3.843, 20.672], [2.079, 4.207, 20.725]]}}], "notes_on_the_results": {"notes": ["the learned potential has this contact's own cell up to 5% from r²SCAN's, so its choice of cells, and the strain energy that the interface energy rests on, are less sure"]}, "run_times": ["structure search with the learned potential PET-MAD, 2 runs (104 to 114 atoms): 598 to 656 s each on 16 vCPUs (AMD EPYC).", "r²SCAN relaxation in our DFT code (104 atoms): 97 s on 16 vCPUs (AMD EPYC).", "r²SCAN single point in our DFT code (104 atoms): 396 s on 16 vCPUs (Intel Xeon)."]}